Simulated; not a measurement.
{"formula": "Cu2Sc2O5", "space_group": "Pna2_1", "property": "electronic permittivity and Born charges", "method": {"name": "HSE06 perturbation theory, with the ions held, on the structure from r²SCAN, in its magnetic order", "program": "dft", "known_error": "In our tests of HSE06 on 15 magnetic insulators, beside four in which it gave no value or didn't finish, the electronic permittivity was typically 6% from the measured one, and no crystal's mean error was much over 10%, except in two compounds of Eu, whose values were 20 and 51% too high."}, "notes": ["The indices and the reflectance, at normal incidence, hold well below the gap and above the vibrations, and the polarisability is by Clausius and Mossotti's relation. A single permittivity is a mean over directions, and the single index and the reflectance follow from the mean electronic permittivity. The principal indices are listed lowest first, and the birefringence is their spread.", "Tensors have x along a and y in the plane of a and b, and a Born tensor is that of the atom at its site's listed position, with a row for each direction of the field. An element's sites are numbered in the structure's order.", "The structure's stability wasn't tested in HSE06.", "The remaining notes are on the crystal's structure and ground state.", "r²SCAN can choose the wrong magnetic order, or give one to a crystal that really has none."], "caution": "Some of these results are doubtful; see the notes after them.", "values": {"electronic_permittivity": 4.34, "refractive_index": 2.08, "principal_refractive_indices": [2.028, 2.103, 2.119], "birefringence": 0.091, "reflectance_below_the_gap": 0.124, "electronic_polarisability_Å3_per_formula_unit": 12.7, "electronic_permittivity_tensor": [[4.49, 0, 0], [0, 4.11, 0], [0, 0, 4.42]], "born_charges_e": [{"site": "Cu1", "mean": 1.87, "tensor": [[2.27, 0.29, 0.08], [0.19, 1.34, -0.08], [0.11, -0.12, 1.99]]}, {"site": "Cu2", "mean": 1.85, "tensor": [[2.27, 0.3, 0.09], [0.2, 1.31, -0.07], [0.11, -0.11, 1.99]]}, {"site": "Sc1", "mean": 3.9, "tensor": [[3.64, 0.01, -0.27], [-0.14, 4.14, 0.24], [-0.23, -0.05, 3.94]]}, {"site": "Sc2", "mean": 3.91, "tensor": [[3.63, -0.02, -0.29], [0.1, 4.14, -0.27], [-0.25, -0.07, 3.94]]}, {"site": "O1", "mean": -2.22, "tensor": [[-2.38, -0.17, 0.29], [-0.04, -2.22, -0.01], [0.36, -0.09, -2.06]]}, {"site": "O2", "mean": -2.44, "tensor": [[-2.4, 0.09, -0.42], [0.14, -2.19, 0.01], [-0.52, -0.17, -2.73]]}, {"site": "O3", "mean": -2.2, "tensor": [[-2.24, 0, 0.25], [-0.01, -2.12, 0.01], [0.14, 0, -2.26]]}, {"site": "O4", "mean": -2.44, "tensor": [[-2.4, -0.06, -0.42], [-0.03, -2.18, 0.01], [-0.52, 0.09, -2.74]]}, {"site": "O5", "mean": -2.22, "tensor": [[-2.38, -0.19, 0.29], [-0.05, -2.22, 0], [0.36, -0.05, -2.07]]}]}, "structure": {"cell": {"a": 10.438, "b": 3.217, "c": 12.016}, "sites": [["Cu", "4a", 0.0095, 0.1559, 0], ["Cu", "4a", 0.2398, 0.3513, 0.1098], ["Sc", "4a", 0.0397, 0.2828, 0.7202], ["Sc", "4a", 0.2105, 0.2831, 0.3901], ["O", "4a", 0.0682, 0.2161, 0.1546], ["O", "4a", 0.0799, 0.7736, 0.3574], ["O", "4a", 0.1247, 0.2101, 0.5549], ["O", "4a", 0.1703, 0.7855, 0.7523], ["O", "4a", 0.1812, 0.2895, 0.9549]], "relaxed_in": "r²SCAN", "starting_structure": "a measured one from the Crystallography Open Database"}, "ground_state": {"method": "r²SCAN", "program": "dft", "energy_above_hull_meV_per_atom": 40, "magnetic_order": "antiferromagnetic"}, "notes_on_the_results": {"notes": ["Where the gap without exact exchange is narrow or closed, as it is here, HSE06's electronic permittivity can be far off.", "The remaining notes are on the crystal's structure and ground state.", "Without a U, the gap in r²SCAN of a compound with moments on an open d shell can be several times too narrow."]}, "run_times": {"this_property": ["HSE06 single point (36 atoms, 24 k-points, spin-polarised): 2.5 min on 16 vCPUs (AMD EPYC).", "HSE06 DFPT permittivity and Born charges with their ground state (36 atoms, 24 k-points, spin-polarised): 52 min on 32 vCPUs (AMD EPYC).", "Together these used 29 vCPU-hours."]}}